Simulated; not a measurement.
{"formula": "Cs3Ga4Al5", "space_group": "I-4m2", "property": "relaxed structure and formation energy", "method": {"name": "r²SCAN", "program": "dft", "known_error": "On alloys and other crystals with few anions or none in our tests, it missed measured formation enthalpies by 0.05 eV per atom and volumes by 1.5% on average. Its competing phases and elements may have used any of our builds. Put on one zero, their energies agreed within 0.13 meV per atom in nine of ten, but about one magnetic run in fifty ended in another state."}, "notes": ["A learned potential took the relaxation's first steps, and DFT finished it. No distortion of lower symmetry was looked for, except any that an order of spins or orbitals brings, so the crystal may be unstable against one.", "The hull is built from a list of measured and predicted phases of these elements, in the same method. Most of those were relaxed by a learned potential and then loosely by DFT, which in a few left the potential's cell as it was.", "A label such as Cs1 counts that element's sites, in the structure's order.", "The formation energy is relative to bcc Cs, α-Ga and fcc Al.", "Our list of phases has no other structure of this formula, so none was compared."], "caution": "Some of these results are doubtful; see the notes after them.", "structure": {"cell": {"a": 6.469, "c": 15.398}, "sites": [["Cs", "2a", 0, 0, 0], ["Cs", "4f", 0, 0.5, 0.1259], ["Ga", "8i", 0.3097, 0, 0.3887], ["Al", "2b", 0, 0, 0.5], ["Al", "8i", 0.2137, 0, 0.2229]], "relaxed_in": "r²SCAN", "before_relaxation": {"source": "a guess, made by putting other elements into another crystal's structure, and relaxing or resizing it with learned potentials", "space_group": "I-4m2", "cell": {"a": 6.439, "c": 15.397}, "sites": [["Cs", "2a", 0, 0, 0], ["Cs", "4f", 0, 0.5, 0.1261], ["Ga", "8i", 0.3063, 0, 0.3861], ["Al", "2b", 0, 0, 0.5], ["Al", "8i", 0.2166, 0, 0.2202]]}}, "values": {"formation_energy_eV_per_atom": -0.134, "energy_above_hull_meV_per_atom": 0, "cohesive_energy_eV_per_atom": 2.75, "band_gap_eV": 0.12, "gap_is_direct": false, "least_direct_gap_eV": 0.49, "density_g_per_cm3": 4.19, "volume_Å3_per_atom": 26.85, "magnetic_order": "none", "dimensions_of_bonding": 3, "is_polar": false, "nearest_neighbours_Å": {"Ga–Ga": 2.46, "Ga–Al": 2.63, "Cs–Al": 3.7, "Cs–Cs": 3.77}, "neighbours": {"Cs1": "4 Al at 3.70 Å, 4 Cs at 3.77 Å and 8 Ga at 3.86 Å", "Cs2": "3 Cs (2 at 3.77 and 1 at 3.82 Å), 10 Al (2 at 3.77, 4 at 3.82 and 4 at 4.22 Å) and 6 Ga (4 at 3.81 and 2 at 3.85 Å)", "Ga": "1 Ga at 2.46 Å, 4 Al (1 at 2.63, 1 at 2.64 and 2 at 2.81 Å) and 5 Cs (2 at 3.81, 1 at 3.85 and 2 at 3.86 Å)", "Al1": "4 Ga at 2.64 Å and 4 Cs at 3.77 Å", "Al2": "3 Ga (1 at 2.63 and 2 at 2.81 Å), 3 Al (2 at 2.75 and 1 at 2.77 Å) and 5 Cs (1 at 3.70, 2 at 3.82 and 2 at 4.22 Å) [1 more Al at 3.70 Å]"}, "lowest_mixture_of_other_formulas": [{"formula": "Cs8Ga11", "space_group": "R-3c", "share_of_atoms": 0.576, "formation_energy_eV_per_atom": -0.223, "structure_is_from": "the Materials Project"}, {"formula": "Al", "share_of_atoms": 0.405}, {"formula": "Cs2Al3", "space_group": "I4/mmm", "share_of_atoms": 0.019, "formation_energy_eV_per_atom": -0.028, "structure_is_by_analogy": true}], "energy_above_that_mixture_meV_per_atom": -6}, "notes_on_the_results": {"notes": ["With a gap as narrow as this crystal's, r²SCAN can put the wrong valley lowest, as it does in Ge.", "The relaxed crystal is itself among the listed phases, one built by analogy with a form of Cs₃In₅Ga₄.", "No moments survive from a start with parallel spins.", "The band gap is indirect, from a point near k = (0.38, 0.38, 0) to the zone-boundary point k = (0, 0, 1). The least direct gap lies at a point near k = (0.43, 0.43, 0.34). Here k is in the reciprocal axes of the conventional cell.", "In r²SCAN, a gap as narrow as this crystal's is often half the real one, or less."]}, "run_times": {"relaxation_and_ground_state": ["The learned potential PET-MAD, first guess at the structure, which DFT may not use (12 atoms): 8 s on 4 vCPUs (AMD EPYC).", "r²SCAN single point, 4 runs (12 atoms): from 11 s (36 k-points, light settings) to 21 s (32 k-points, spin-polarised) on 4 vCPUs (Intel Xeon), summing to 63 s.", "r²SCAN relaxation (12 atoms, 75 k-points, 6 steps): 19 s on 4 vCPUs (Intel Xeon).", "r²SCAN single point with band energies, 2 runs (12 atoms, 75 k-points): 8 s (bands at 69 k-points) and 17 s (bands at 63 k-points) on 16 vCPUs.", "r²SCAN single point with band energies, 2 runs (12 atoms, 75 k-points): 16 s (bands at 12 k-points) and 19 s (bands at 24 k-points) on 4 vCPUs (Intel Xeon).", "Together these used 15 vCPU-minutes."]}}